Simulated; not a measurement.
{"formula": "AgInGeS4", "space_group": "I-4", "property": "spin–orbit splittings at the band edges", "method": {"name": "r²SCAN with spin–orbit coupling", "program": "dft", "known_error": "In our tests on 11 semiconductors with no atom heavier than tellurium, r²SCAN's split-off energies were typically 5% under the measured ones (in Carrier and Wei, arXiv:cond-mat/0403409), while its gaps are usually too narrow, and its spin splittings have had only one test against measurement (Sakano et al., arXiv:1205.3005)."}, "notes": ["The bands, and so the gap, were made self-consistent with spin–orbit coupling, with no atom moved.", "Coordinates of k are in the reciprocal axes of the conventional cell.", "The remaining notes are on the crystal's structure and ground state.", "r²SCAN+rVV10 puts Cu's and Ag's filled d levels too high, so such a compound's gap is typically 0.6 to 1.1 eV too narrow, and can close."], "structure": {"cell": {"a": 5.84, "c": 9.918}, "sites": [["Ag", "2a", 0, 0, 0], ["In", "2b", 0, 0, 0.5], ["Ge", "2c", 0, 0.5, 0.25], ["S", "8g", 0.232, 0.2601, 0.3579]], "relaxed_in": "r²SCAN+rVV10", "starting_structure": "a calculated one from the Alexandria database"}, "values": {"r²SCAN_gap_without_the_coupling_eV": 2.06, "r²SCAN_gap_with_the_coupling_eV": 2.06, "valence_top_at": "zone-boundary point k = (0.5, 0.5, 0)", "conduction_bottom_at": "Γ", "valence_spin_splitting_meV": 0, "valence_spin_splitting_coefficient_α_eV_Å": "under 0.05", "conduction_spin_splitting_meV": 0, "conduction_spin_splitting_coefficient_α_eV_Å": "under 0.05"}, "ground_state": {"method": "r²SCAN+rVV10", "program": "dft", "energy_above_hull_meV_per_atom": 4, "magnetic_order": "none"}, "notes_on_the_results": {"notes": ["Without the coupling, neither edge is a threefold level that lies clear of the other bands, so no split-off energy is given.", "Spins at the valence edge: the band's two branches lie within 1 meV of each other. Near the zone-boundary point k = (0.5, 0.5, 0) they have no splitting that is linear in k, or one with a coefficient under 0.05 eV Å. The fit gives about 0.044, which is too small to be resolved here.", "Spins at the conduction edge: the band's two branches lie within 1 meV of each other. Near Γ they have no splitting that is linear in k, or one with a coefficient under 0.05 eV Å. The fit gives about 0.021, which is too small to be resolved here."]}, "run_times": {"this_property": ["r²SCAN single point, 2 runs (7 atoms): 7 s (4×4×4 k-mesh) and 19 s (245 k-points) on 4 vCPUs (AMD EPYC).", "r²SCAN single point with band energies, 3 runs (7 atoms, 4×4×4 k-mesh): from 7 s (bands at 18 k-points) to 15 s (bands at 15 k-points) on 4 vCPUs (AMD EPYC), summing to 35 s.", "r²SCAN+SOC single point with band energies (7 atoms, 4×4×4 k-mesh, with a search for the band edges over many further k-points): 28 s on 16 vCPUs (Intel Xeon).", "Together these used 12 vCPU-minutes."]}}